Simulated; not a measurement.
{"formula": "Y2WMnSi2C", "space_group": "Cm", "property": "electric field gradients and quadrupole couplings", "method": {"name": "r²SCAN", "program": "dft", "known_error": "In our tests on 74 crystals, none a known magnet or with a U, 83 quadrupole couplings lay typically 10% from the measured ones, but small ones can be far off, and in four salts with nearly degenerate d orbitals Fe's Mössbauer splittings were mostly 1.6 to 3 times too large."}, "notes": ["The gradients are for atoms at rest. Vzz is the tensor's principal value of largest size. A coupling is the size of eQVzz/h, for the isotope's tabulated quadrupole moment Q (Stone, IAEA, INDC(NDS)-0833, 2021). A site's number counts its element's sites in the structure's order.", "Spin–orbit coupling is left out, which can move the gradients at and beside W. In our tests it moved some heavy elements' by next to nothing, and Bi's in Bi₂Se₃ by over half.", "We haven't compared a gradient at W with measurement, so the known error doesn't cover it.", "The gradients are those of the magnetic state, whose order, uneven filling of the orbitals or slight distortion can give a site a gradient or an asymmetry that the structure's symmetry forbids. Where it makes a site's atoms differ, the largest is given. An NQR line leaves out the hyperfine field of that order, which would split it.", "The remaining notes are on the crystal's structure and ground state.", "r²SCAN can give a metal moments that are too large, or that the real one lacks, and can choose the wrong order."], "caution": "Some of these results are doubtful; see the notes after them.", "structure": {"cell": {"a": 10.824, "b": 3.843, "c": 7.037, "beta": 125.9}, "sites": [["Y", "2a", 0, 0, 0], ["Y", "2a", 0.1422, 0, 0.5889], ["W", "2a", 0.3661, 0, 0.2136], ["Mn", "2a", 0.7756, 0, 0.3741], ["Si", "2a", 0.4271, 0, 0.6169], ["Si", "2a", 0.705, 0, 0.9628], ["C", "2a", 0.5739, 0, 0.2957]], "relaxed_in": "r²SCAN", "starting_structure": "a calculated one from the Open Quantum Materials Database"}, "values": {"sites": {"Y1": {"Vzz_1e21_V_per_m2": -1.48, "asymmetry": 0.8}, "Y2": {"Vzz_1e21_V_per_m2": 3.15, "asymmetry": 0.5}, "W": {"Vzz_1e21_V_per_m2": -22.1, "asymmetry": 0.71}, "Mn": {"Vzz_1e21_V_per_m2": 3.22, "asymmetry": 0.91, "Vzz_axis": "at 73° to its shortest bond (to C)", "isotope": "55Mn", "quadrupole_coupling_size_MHz": 25.7, "highest_NQR_line_MHz": 6.88}, "Si1": {"Vzz_1e21_V_per_m2": 3.37, "asymmetry": 0.62}, "Si2": {"Vzz_1e21_V_per_m2": -2.65, "asymmetry": 0.78}, "C": {"Vzz_1e21_V_per_m2": -2.95, "asymmetry": 0.42}}}, "ground_state": {"method": "r²SCAN", "program": "dft", "energy_above_hull_meV_per_atom": 27, "magnetic_order": "antiferromagnetic"}, "notes_on_the_results": {"notes": ["By Löwdin's projections, Mn's d orbitals hold 5.76 electrons, and dxy + dx²−y² − (dxz + dyz)/2 − dz² is −0.02, with z along the axis of Vzz. These counts move charge from anions to cations, so they compare only between sites with like neighbours, and to about 0.03 electron. A positive imbalance makes Vzz more positive, but uneven p orbitals, which aren't counted, often outweigh it.", "At Y1, Y2, W, Si1, Si2 and C, a coarser mesh of k-points may change the gradient by up to a quarter, or by 0.04 × 10²¹ V/m² where it is small.", "Where the asymmetry is near 1, Vzz's sign and axis say little."]}, "run_times": {"this_property": ["r²SCAN single point with electric field gradients, 2 runs (14 atoms, spin-polarised): 76 s (450 k-points) and 2.0 min (960 k-points) on 16 vCPUs (AMD EPYC).", "r²SCAN single point (14 atoms, 450 k-points, spin-polarised): 79 s on 16 vCPUs (AMD EPYC).", "Together these used 73 vCPU-minutes."]}}